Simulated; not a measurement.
{"formula": "Sc3Zn4Ga2", "space_group": "C2/m", "property": "magnetic ground state among collinear orders", "method": {"name": "r²SCAN", "program": "dft", "known_error": "On metals with no moment on V to Ni or in an f shell in our tests, it told rightly whether a magnet has a net moment or is an antiferromagnet in 4 of 7, gave moments to 7 of 18 that have no magnetic order, and made weak magnets' moments several times too large. Its competing phases and elements may have used any of our builds. Put on one zero, their energies agreed within 0.13 meV per atom in nine of ten, but about one magnetic run in fifty ended in another state."}, "notes": ["The moments are spins alone, and a site's is that within a sphere whose radius is about 0.4 of its atom's shortest bond.", "A label such as Sc1 counts that element's sites, in the structure's order.", "The polarisation is averaged over about 0.1 eV."], "caution": "Some of these results are doubtful; see the notes after them.", "structure": {"cell": {"a": 9.845, "b": 4.294, "c": 8.126, "beta": 115.61}, "sites": [["Sc", "2a", 0, 0, 0], ["Sc", "4i", 0.3334, 0, 0.3306], ["Zn", "4i", 0.0653, 0, 0.4006], ["Zn", "4i", 0.2868, 0, 0.9566], ["Ga", "4i", 0.3903, 0, 0.725]], "relaxed_in": "r²SCAN", "starting_structure": "a calculated one from the Alexandria database"}, "values": {"magnetic_order": "ferromagnetic", "kind_of_order_is_decided_in_this_method": true, "net_moment_μB_per_formula_unit": 0.94, "magnetisation_T": 0.071, "site_moments_μB": {"Sc1": 0.17, "Sc2": 0.18}, "spin_polarisation_at_fermi_level_percent": 9, "list_of_orders": [{"order": "parallel spins", "energy_meV_per_magnetic_atom": 0}, {"order": "no moments", "energy_meV_per_magnetic_atom": 7.4}]}, "ground_state": {"method": "r²SCAN", "program": "dft", "energy_above_hull_meV_per_atom": 20}, "notes_on_the_results": {"notes": ["By their coarse meshes of k-points, the list's energies can be several meV off.", "DFT often gives a metal weak moments that the real one lacks, so this one's may not be real.", "This is the lowest state found from 15 collinear starts. The list's distances and energies, per Sc, are from rougher runs with fewer k-points, on the structure relaxed from parallel spins. With the two compared states relaxed and with the full k-points, the best other state lies 9.3 meV per Sc higher."]}}